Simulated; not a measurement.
{"formula": "Cr2WF8", "space_group": "P-1", "property": "Bader charges", "method": {"name": "r²SCAN+U (U = 1 eV on Cr and 3 eV on W), with Bader's analysis of the density", "program": "our DFT code", "known_error": "In our tests on over 100 crystals, our DFT code's and VASP's mean charges of an element differed by 0.01 e in the median, and by about 0.3 e at most, in perchlorates, where our DFT code's match a calculation with all the electrons."}, "notes": ["Sites are numbered by element in the order of the structure's list, and are given only where an element's atoms differ by 0.05 e or more.", "A Bader charge is not an oxidation state: in a salt it's usually smaller, and in an alloy it also counts how the atoms share the space.", "Our own script averages the atoms' charges, and gives any maximum of the density on a bond between two like atoms of a non-metal or metalloid to those atoms.", "The values leave out spin–orbit coupling.", "The remaining notes are on the crystal's structure and ground state.", "The gap in r²SCAN+U may be too narrow, but a U on Mo or W can also open a gap in a crystal that is really a metal.", "The magnetic orders were compared without spin–orbit coupling, which is strong on W, and can change which is lowest.", "r²SCAN+U can choose the wrong magnetic order, or give one to a crystal that really has none."], "caution": "The crystal's structure or ground state is in some doubt; see the notes after the results.", "structure": {"cell": {"a": 4.01, "b": 5.866, "c": 6.536, "alpha": 68.66, "beta": 87.91, "gamma": 88.51}, "sites": [["Cr", "2i", 0.2386, 0.3516, 0.3919], ["W", "1a", 0, 0, 0], ["F", "2i", 0.2319, 0.1049, 0.6984], ["F", "2i", 0.2438, 0.6898, 0.1423], ["F", "2i", 0.2618, 0.6368, 0.6028], ["F", "2i", 0.2535, 0.1806, 0.1366]], "relaxed_in": "r²SCAN+U (U = 1 eV on Cr and 3 eV on W)", "starting_structure": "a calculated one from the Alexandria database"}, "values": {"mean_charges_e": {"Cr": 1.64, "W": 2.75, "F": -0.75}, "charges_of_unlike_sites_e": {"F1": -0.75, "F2": -0.73, "F3": -0.8, "F4": -0.73}, "mean_basin_volumes_Å3": {"Cr": 10.8, "W": 11.6, "F": 13.7}}, "ground_state": {"method": "r²SCAN+U", "program": "our DFT code", "energy_above_hull_meV_per_atom": 191, "magnetic_order": "antiferromagnetic"}, "notes_on_the_results": {"notes": ["The remaining notes are on the crystal's structure and ground state.", "The lowest calculated mixture of competing phases rests on the fitted energy of W, with which that metal's compounds are usually off by 0.1 eV for each of its atoms, and seldom by over 0.3. Alloys and other metal-rich compounds of W are left out in r²SCAN+U, and one of them might lower the mixture."]}, "run_times": {"this_property": ["Our DFT code, r²SCAN+U single point with Bader charges (22 atoms, 150 k-points, spin-polarised): 44 s on 16 vCPUs (AMD EPYC)."]}}